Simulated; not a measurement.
{"formula": "SrIn6", "space_group": "P4/nbm", "property": "optical response and colour of a metal", "method": {"name": "r²SCAN", "program": "dft", "known_error": "In our tests on 21 metals, its reflectance near 633 nm missed the measured one by 4 percentage points in the median, but by 19 to 28 in copper, TiN and AuAl₂, and in an earlier test by 38 in VN."}, "notes": ["The spectrum is that of independent particles, without local fields or spin–orbit coupling. The free electrons' damping isn't calculated, but taken as 0.1 eV. The transitions between bands are smeared by 0.1 eV, and their lifetimes, which would smooth peaks and dips, are left out.", "A reflectance is a flat surface's at normal incidence, and the colour is that of its mirror reflection in daylight. They and ε are means over polarisations. The film is free-standing and has that mean ε, and the sunlight is AM1.5G. The sphere is far smaller than the wavelength, and a value for a range is a mean over photon energy.", "The lowest plasmon is taken as the first energy at which ε₁ rises through zero with an ε₂ under 2, or under 5 if that zero is sharp. The strongest peak of energy loss can lie far higher. Over 8 eV ε₁ often grazes zero, so the plasmon can be many eV wide, and another zero could have counted. Its energy hasn't been tested against measurement."], "structure": {"origin_choice": 2, "cell": {"a": 6.746, "c": 8.718}, "sites": [["Sr", "2c", 0.75, 0.25, 0], ["In", "4g", 0.25, 0.25, 0.163], ["In", "8m", 0.0698, 0.9302, 0.3534]], "relaxed_in": "r²SCAN", "starting_structure": "a calculated one from the Alexandria database"}, "values": {"unscreened_plasma_energy_of_free_electrons_eV": 3.76, "least_unscreened_plasma_energy_over_polarisations_eV": 3.02, "polarisation_of_plasmon_and_onset": "across c", "lowest_plasmon_eV": 10.89, "interband_onset_eV": null, "reflectance_percent": {"450 nm": 71, "550 nm": 70, "633 nm": 69, "650 nm": 69}, "permittivity_at_633_nm": {"ε1": -9.2, "ε2": 33}, "interband_ε2": {"0.5 eV": 81, "0.75 eV": 46, "1 eV": 38, "1.25 eV": 43, "1.5 eV": 39, "2 eV": 33, "3 eV": 13, "5 eV": 2.8}, "plasmonic_quality_−ε1/ε2_at_633_nm": 0.28, "colour_CIELAB": {"L*": 87, "a*": -1, "b*": -1, "C*": 2}, "sunlight_absorbed_by_an_opaque_piece_percent": 32, "daylight_through_a_10_nm_film_percent": 13, "width_of_hyperbolic_range_eV": 0.0, "absorption_of_a_small_sphere_in_water_um2_per_um3": {"400 to 700 nm": 9.9, "700 to 1350 nm": 3.2}, "mean_interband_ε2_from_800_to_2500_nm": 45}, "ground_state": {"method": "r²SCAN", "program": "dft", "energy_above_hull_meV_per_atom": 0, "magnetic_order": "none"}, "notes_on_the_results": {"notes": ["The free electrons' plasma energy is 3.76 eV (4.1 across c and 3.0 along c). The plasmon is given for light polarised across c, where the crystal conducts best. With the transitions between bands, the lowest plasmon lies at 10.89 eV, where that polarisation's ε₁ rises through zero and ε₂, with the free electrons' part, is 0.17.", "For light polarised across c, the ε₂ of the transitions between bands is already over 1 at 0.3 eV, the lowest energy that is looked at, so no onset is given. A clear window, in which it stays under 1 just above the plasmon, is looked for only where the plasmon lies under 5 eV.", "At 633 nm, by axis, ε is −16 + 28i across c and 4.4 + 44i along c. Depending on the polarisation, it reflects 71% across c and 64% along c, a contrast of 7 points.", "The absorption of a small sphere of it in water has no strong, clear peak between 0.5 and 5 eV, but rises to 120 μm² per μm³ by 5 eV. The sphere's plasmon needs ε₁ near −3.5 and a small ε₂.", "From 0.74 eV to 2.07 eV, ε₁ is negative for one polarisation and positive for another. But to count as hyperbolic it has to be larger in size than ε₂ in both, and no such range is 0.05 eV wide. Within that stretch it comes nearest at 0.87 eV, where ε is −17 + 47i across c and 11 + 30i along c."]}, "run_times": {"this_property": ["r²SCAN single point with independent-particle optics (14 atoms, 150 k-points, 75-point k-mesh for the optics, 208 bands, k·p interpolation between the k-points): 2.5 min on 4 vCPUs (AMD EPYC)."]}}